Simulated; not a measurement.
{"formula": "BaPt2Sn2", "space_group": "C2/m", "property": "Mössbauer parameters", "of": {"nucleus": "119Sn"}, "method": {"name": "r²SCAN", "program": "dft", "known_error": "In our tests its isomer shifts missed 27 measured ones by 0.12 mm/s on average, and its splittings were typically a quarter off, and too large for tin(II)."}, "notes": ["The parameters are for atoms at rest. Velocities are for the γ ray of 23.87 keV. The splitting has the sign of eQVzz, for the excited level's tabulated quadrupole moment Q of −132 mb (Stone, IAEA, INDC(NDS)-0833, 2021).", "The isomer shift is against CaSnO₃ or SnO₂, from the density at the nucleus by a straight line that is fitted to the measured shifts of 27 sites. How well it ranks similar crystals hasn't been tested.", "Spin–orbit coupling is left out, which can move the gradients at and beside Pt and Sn. In our tests it moved some heavy elements' by next to nothing, and Bi's in Bi₂Se₃ by over half."], "caution": "The crystal's structure or ground state is in some doubt; see the notes after the results.", "values": {"sites": {"Sn": {"isomer_shift_mm_per_s": 1.89, "quadrupole_splitting_mm_per_s": -1.13, "Vzz_1e21_V_per_m2": 13.7, "asymmetry": 0.11, "Vzz_axis": "at 80° to its shortest bond (to Pt)"}}}, "structure": {"cell": {"a": 6.648, "b": 7.047, "c": 6.168, "beta": 117.67}, "sites": [["Ba", "2a", 0, 0, 0], ["Pt", "4h", 0, 0.1991, 0.5], ["Sn", "4i", 0.3881, 0, 0.6953]], "relaxed_in": "r²SCAN", "starting_structure": "a calculated one from the Alexandria database"}, "ground_state": {"method": "r²SCAN", "program": "dft", "energy_above_hull_meV_per_atom": 50, "magnetic_order": "none"}, "notes_on_the_results": {"notes": ["By Löwdin's projections, Sn's valence shell holds 1.44 s and 2.72 p electrons, of which the p orbital along the axis of Vzz holds 0.83 electrons, and the two across it 0.94 each on average. These counts move charge from anions to cations, so they compare only between sites with like neighbours, and to about 0.03 electron. In our tests an imbalance of under 0.2 electron followed the gradient poorly. In a few test crystals an s electron was worth about +3.6 mm/s of shift, and a p electron −0.4.", "The remaining notes are on the crystal's structure and ground state.", "The crystal lies 50 meV per atom above another structure of this formula, one from OQMD in space group P2_1/m."]}, "run_times": {"this_property": ["r²SCAN single point with electric field gradients, 2 runs (5 atoms): 10 s (1,600 k-points) and 26 s (3,757 k-points) on 16 vCPUs (Intel Xeon).", "r²SCAN single point (5 atoms, 720 k-points): 38 s on 4 vCPUs (Intel Xeon).", "Together these used 12 vCPU-minutes."]}}